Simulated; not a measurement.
{"formula": "BaSrSeS", "space_group": "R3m", "property": "band gap", "method": {"name": "HSE06, without phonons or spin–orbit coupling, but for the values that name the coupling", "program": "dft", "known_error": "In our tests on 150 semiconductors to which it gave 1 to 4 eV, HSE06 missed the measured gap by 0.3 eV on average, and was up to about 1 eV too narrow in ionic ones."}, "notes": ["The change that spin–orbit coupling makes to the gap is from HSE06 made self-consistent with it.", "In our tests on 16 gaps under 4 eV, HSE06 with the coupling was 0.2 eV narrower than measured on average, and it can be 1 eV narrower in an ionic crystal.", "Coordinates of k are in the reciprocal axes of the conventional cell."], "values": {"band_gap_eV": 2.98, "gap_type": "indirect", "valence_top_at": "Γ", "conduction_bottom_at": "zone-boundary point k = (0, 0.5, 1)", "least_direct_gap_eV": 3.38, "least_direct_gap_at": "zone-boundary point k = (0, 0.5, 1)", "band_gap_with_spin_orbit_eV": 2.87, "least_direct_gap_with_spin_orbit_eV": 3.26}, "structure": {"cell": {"a": 4.46, "c": 21.925}, "sites": [["Ba", "3a", 0, 0, 0], ["Sr", "3a", 0, 0, 0.4946], ["Se", "3a", 0, 0, 0.2424], ["S", "3a", 0, 0, 0.7516]], "relaxed_in": "r²SCAN+rVV10", "starting_structure": "a calculated one from the Alexandria database"}, "ground_state": {"method": "r²SCAN+rVV10", "program": "dft", "energy_above_hull_meV_per_atom": 29, "band_gap_eV": 2.45, "magnetic_order": "none"}, "run_times": {"this_property": ["HSE06 single point with band energies (4 atoms, 108 k-points, bands at 1 k-point): 14 s on 16 vCPUs (AMD EPYC).", "r²SCAN+SOC single point with band energies (4 atoms, 49 k-points, with a search for the band edges over many further k-points): 7 s on 16 vCPUs (AMD EPYC).", "HSE06+SOC single point (4 atoms, 108 k-points): 59 s on 16 vCPUs (AMD EPYC).", "r²SCAN single point, 2 runs (4 atoms): 6 s (108 k-points) and 9 s (338 k-points) on 4 vCPUs (AMD EPYC).", "r²SCAN single point with band energies, 2 runs (4 atoms, 108 k-points): 6 s (bands at 8 k-points) and 9 s (bands at 69 k-points) on 4 vCPUs (AMD EPYC).", "Together these used 23 vCPU-minutes."]}}